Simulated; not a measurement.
{"formula": "Cs2Pb2O3", "space_group": "I2_13", "property": "relaxed structure and formation energy", "method": {"name": "r²SCAN+rVV10", "program": "dft", "known_error": "On compounds with a large volume per atom in our tests, it missed measured formation enthalpies by 0.06 eV per atom and volumes by 1.7% on average. Its competing phases and elements may have used any of our builds. Put on one zero, their energies agreed within 0.13 meV per atom in nine of ten, but about one magnetic run in fifty ended in another state."}, "notes": ["A learned potential took the relaxation's first steps, and DFT finished it. No distortion of lower symmetry was looked for, except any that an order of spins or orbitals brings, so the crystal may be unstable against one.", "The values with spin–orbit coupling rest on a further run, with no atom moved. All the others leave it out. In our tests on four compounds of Pb, formation energies lay 0.12 eV per atom below measured enthalpies on average without the coupling, and 0.03 below with it.", "The hull is built from a list of measured and predicted phases of these elements, in the same method. Most of those were relaxed by a learned potential and then loosely by DFT, which in a few left the potential's cell as it was.", "Without spin–orbit coupling, which lowers free atoms of Tl, Pb, Bi and Po, the cohesive energy is too high.", "The formation energy is relative to bcc Cs, fcc Pb and O₂ molecules.", "The relaxed crystal is itself among the listed phases, one from the Materials Project.", "The gap in r²SCAN+rVV10 is typically 20 to 30% too narrow, by our tests.", "With spin–orbit coupling a gap in r²SCAN+rVV10 is usually too narrow, so it needn't be nearer the real one than the gap without."], "caution": "Some of these results are doubtful; see the notes after them.", "values": {"formation_energy_eV_per_atom": -1.432, "energy_above_hull_meV_per_atom": 0, "cohesive_energy_eV_per_atom": 3.76, "band_gap_eV": 1.99, "gap_is_direct": true, "least_direct_gap_eV": 1.99, "density_g_per_cm3": 6.63, "volume_Å3_per_atom": 26.07, "magnetic_order": "none", "formation_energy_with_spin_orbit_eV_per_atom": -1.379, "band_gap_with_spin_orbit_eV": 1.38, "least_direct_gap_with_spin_orbit_eV": 1.38, "dimensions_of_bonding": 3, "is_polar": false, "nearest_neighbours_Å": {"Pb–O": 2.17, "Cs–O": 3.13}, "neighbours": {"Cs": "6 O (3 at 3.13 and 3 at 3.16 Å)", "Pb": "3 O at 2.17 Å [PbO₃ trigonal pyramid]", "O": "2 Pb at 2.17 Å (171° apart) and 4 Cs (2 at 3.13 and 2 at 3.16 Å)"}, "shortest_distances_of_other_pairs_Å": {"Cs–Pb": 3.65}, "lowest_mixture_of_other_formulas": [{"formula": "Cs2PbO2", "space_group": "P-1", "share_of_atoms": 0.714, "formation_energy_eV_per_atom": -1.43, "structure_is_from": "the Materials Project"}, {"formula": "PbO", "space_group": "P4/nmm", "share_of_atoms": 0.286, "formation_energy_eV_per_atom": -1.271, "structure_is_from": "the Materials Project"}], "energy_above_that_mixture_meV_per_atom": -48}, "structure": {"cell": {"a": 9.004}, "sites": [["Cs", "8a", 0.0064, 0.0064, 0.0064], ["Pb", "8a", 0.2405, 0.2405, 0.2405], ["O", "12b", 0.2588, 0, 0.25]], "relaxed_in": "r²SCAN+rVV10", "before_relaxation": {"source": "a calculated one from the Materials Project", "space_group": "I2_13", "cell": {"a": 9.126}, "sites": [["Cs", "8a", 0.0064, 0.0064, 0.0064], ["Pb", "8a", 0.2382, 0.2382, 0.2382], ["O", "12b", 0.2574, 0, 0.25]]}}, "notes_on_the_results": {"notes": ["Through its 3 O, Pb shares corners with 3 Pb (Pb–O–Pb 171°). That count leaves out Cs.", "Another structure of this formula, one built by analogy with a form of Cs₂Sn₂O₃, in space group Pnma, lies 3 meV per atom above the crystal, which counts as a tie, and has nearly the same volume.", "No moments survive from a start with parallel spins.", "The band gap is direct, at H."]}, "run_times": {"relaxation_and_ground_state": ["r²SCAN+rVV10 single point, 3 runs (14 atoms): from 7 s (3×3×3 k-mesh) to 21 s (3×3×3 k-mesh, spin-polarised) on 4 vCPUs (Intel Xeon), summing to 44 s.", "r²SCAN+rVV10 relaxation (14 atoms, 3×3×3 k-mesh, 6 steps): 13 s on 4 vCPUs (Intel Xeon 6975P-C).", "r²SCAN+rVV10 single point with band energies, 2 runs (14 atoms, 3×3×3 k-mesh): 5 s (bands at 2 k-points) and 10 s (bands at 22 k-points) on 4 vCPUs (AMD EPYC 9R45).", "r²SCAN+rVV10+SOC single point with band energies (14 atoms, 3×3×3 k-mesh, bands at 8 k-points): 34 s on 4 vCPUs (Intel Xeon 6975P-C).", "r²SCAN+rVV10+SOC single point with band energies (14 atoms, 3×3×3 k-mesh, with a search for the band edges over many further k-points): 8 s on 16 vCPUs (AMD EPYC).", "Together these used 9.2 vCPU-minutes."]}}